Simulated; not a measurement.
{"formula": "Rb3PdF5", "space_group": "P4/mbm", "property": "Seebeck coefficient against doping and temperature", "of": {"carriers": "holes"}, "method": {"name": "Boltzmann equation at a constant relaxation time, on r²SCAN's bands with spin–orbit coupling", "program": "The DFT code and BoltzTraP2 26.3.1", "known_error": "In our only tests with gaps over 1 eV in r²SCAN, on three oxides and TiCoSb, whose gaps reach 2.2 eV, it fell short of all 14 measured coefficients, typically by a third."}, "notes": ["BoltzTraP2 interpolated the bands from 20 k-points that symmetry leaves distinct, and misses further points near the edges by about 1 meV.", "Each mass is that of one parabolic band with as many holes and the same conductivity or Seebeck coefficient.", "The values without an axis are for grains of all orientations side by side.", "While one sign of carrier conducts, the coefficient depends on how the relaxation time changes with energy, and not on its length. The second set of values has scattering in proportion to the density of states, which in doped crystals missed measurements by more, nearly always falling short, and sometimes had the wrong sign.", "Doping only moves the Fermi level in the static crystal's bands, which is crude at 10²¹ per cm³. Phonon drag and polarons are left out, and whether the crystal can be so doped or so heated isn't calculated.", "The remaining notes are on the crystal's structure and ground state.", "In our tests on compounds of Rh, Ir, Pd, Pt or Au with oxygen or a halogen, the gap in r²SCAN was typically 30 to 50% narrower than HSE06's, which may itself be too wide."], "caution": "Some of these results are doubtful; see the notes after them.", "structure": {"cell": {"a": 7.404, "c": 6.423}, "sites": [["Rb", "2a", 0, 0, 0], ["Rb", "4h", 0.1724, 0.6724, 0.5], ["Pd", "2d", 0, 0.5, 0], ["F", "2b", 0, 0, 0.5], ["F", "8k", 0.3652, 0.8652, 0.2119]], "relaxed_in": "r²SCAN", "starting_structure": "a calculated one from the Materials Project"}, "values": {"net_doping_per_cm3": [1e+18, 1e+19, 1e+20, 1e+21], "seebeck_coefficient_microvolt_per_K": {"300 K": [810, 611, 412, 208], "600 K": [840, 642, 444, 243], "900 K": [866, 671, 473, 274]}, "seebeck_coefficient_with_scattering_by_density_of_states_microvolt_per_K": {"300 K": [813, 614, 416, 214], "600 K": [865, 667, 469, 270], "900 K": [905, 725, 527, 331]}, "seebeck_coefficient_by_axis_microvolt_per_K": {"a": {"300 K": [809, 611, 412, 208], "600 K": [839, 641, 442, 241], "900 K": [863, 669, 470, 271]}, "c": {"300 K": [813, 614, 416, 212], "600 K": [852, 654, 456, 256], "900 K": [886, 689, 491, 293]}}, "conductivity_over_relaxation_time_1e18_per_ohm_m_s": {"300 K": [0.0002, 0.002, 0.02, 0.18], "600 K": [0.0001, 0.001, 0.01, 0.096], "900 K": [7.1e-05, 0.00071, 0.0071, 0.067]}, "conductivity_over_relaxation_time_by_axis_1e18_per_ohm_m_s": {"a": {"300 K": [0.00027, 0.0027, 0.027, 0.25], "600 K": [0.00014, 0.0014, 0.014, 0.13], "900 K": [9.4e-05, 0.00094, 0.0094, 0.089]}, "c": {"300 K": [6.2e-05, 0.00062, 0.0062, 0.057], "600 K": [3.3e-05, 0.00033, 0.0033, 0.031], "900 K": [2.5e-05, 0.00025, 0.0025, 0.024]}}, "fermi_level_below_the_valence_band_top_eV": {"300 K": [-0.22, -0.16, -0.1, -0.04], "600 K": [-0.47, -0.35, -0.23, -0.11], "900 K": [-0.72, -0.55, -0.37, -0.18]}, "conductivity_mass_in_electron_masses": {"300 K": [140, 140, 140, 150], "600 K": [270, 270, 280, 290], "900 K": [400, 400, 400, 420]}, "seebeck_mass_in_electron_masses": {"300 K": [12, 12, 11, 10], "600 K": [7.3, 7.3, 7.3, 6.9], "900 K": [6.0, 6.1, 6.1, 5.9]}, "highest_power_factor_over_relaxation_time_1e10_W_per_m_K2_s": {"300 K": 0.8, "600 K": 0.57, "900 K": 0.5}, "doping_at_that_power_factor_per_cm3": {"300 K": 1e+21, "600 K": 1e+21, "900 K": 1e+21}, "seebeck_coefficient_at_that_power_factor_microvolt_per_K": {"300 K": 208, "600 K": 243, "900 K": 274}, "gap_of_these_bands_eV": 2.68}, "ground_state": {"method": "r²SCAN", "program": "dft", "energy_above_hull_meV_per_atom": 8, "magnetic_order": "none"}, "notes_on_the_results": {"notes": ["The holes are so heavy that they may hop rather than move in bands, which the calculation assumes.", "The bands have a gap of 2.68 eV, against a gap of 2.80 eV without spin–orbit coupling.", "Within 0.3 eV of their top, the valence bands have maxima at A (one valley), at Z (one valley), at Z (one valley, 0.11 eV lower), at A (one valley, 0.11 eV lower) and further off at other points. Valleys with a barrier of under 15 meV between them count as one.", "At 900 K and light doping, the undoped crystal's own electrons and holes shrink the second set's values, which then hang on the gap.", "The highest power factor is sought among the dopings of 10¹⁷ to 10²¹ per cm³ that give the coefficient the carriers' own sign, and leave the Fermi level within 0.5 eV of the gap. At 300, 600 and 900 K it is still rising at one of those limits."]}, "run_times": {"this_property": ["r²SCAN+SOC single point with band energies, 2 runs (18 atoms, 36 k-points): 15 s (bands at 20 k-points) and 21 s (bands at 32 k-points) on 16 vCPUs (AMD EPYC).", "BoltzTraP2, band interpolation and Boltzmann transport (18 atoms, 16 bands, 20 irreducible k-points): 5 s on 4 vCPUs (AMD EPYC).", "BoltzTraP2, band interpolation and search for valleys (18 atoms, 16 bands, 20 irreducible k-points): 3 s on 4 vCPUs (AMD EPYC).", "Together these used 10 vCPU-minutes."]}}